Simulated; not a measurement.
{"material": "amorphous Al₅₂Si₂₇Mg₁₃Ti₈ oxide", "family": "silicate, aluminate and oxynitride glasses", "design": {"Al": 52, "Mg": 13, "Sr": 0, "La": 0, "Y": 0, "Sc": 0, "Ta": 0, "Ti": 8, "nitrogen": 0}, "nominal_atomic_percent": {"Al": 19.92, "Si": 10.35, "Mg": 4.98, "Ti": 3.06, "O": 61.69}, "method": "A learned potential (a NEP fitted to r²SCAN) cooled 16 melts of about 401 atoms from 3490 K at 7 K/ps in LAMMPS. Anions were kept from pairing in the melts, and any percentage of N in the name is of the anions. The densities and neighbours are the potential's, at 300 K, over the 16 that stayed amorphous. The mean coordination counts the anions around a cation, which lie within 2.4 Å of Al, 2.7 Å of Mg, 2.1 Å of Si and 2.55 Å of Ti. The neighbours are counted in the same way. The rest are means over small cells, which the potential quenched faster. r²SCAN in the DFT code relaxed the atoms without spin, in a cell whose volume the potential had set, and HSE06 was run on the result. A gap lies between a cell's highest filled and lowest empty levels at Γ, so tail and defect states count. The formation energy is from the elements' crystals and O₂ and N₂ molecules, with no correction. The quench is many orders of magnitude faster than any real melt's, and the glass has no hydrogen or pores, so a deposited film may be denser or lighter. This composition may crystallise or unmix when it is really melted.", "check_against_measurements": {"summary": "This method's density was compared with 56 measurements on bulk silicate, aluminate and oxynitride glasses, of which 23 were new after the potential's last refit. It was 4% low on average and 11% low at worst, in the only glass with Ta, and a change between two glasses was off by 3.7% (root mean square). Only one glass had Ti, and every one with nitrogen also had Mg, Sr, Sc, Y or La. The number density is the same quantity over the known mean mass, so it has the same errors. No deposited film was compared, and nor was any gap, formation energy or coordination number.", "properties": {"density": {"bar": "met", "least_change_taken_as_resolved": "8%"}, "number density": {"bar": "met", "least_change_taken_as_resolved": "8%"}}}, "density_g_per_cm3": {"mean": 2.732, "standard_error": 0.009}, "atoms_per_nm3": {"mean": 78.978, "standard_error": 0.253}, "mean_coordination": {"mean": 4.366, "standard_error": 0.009}, "formation_energy_ev_per_atom": {"mean": -3.043, "standard_error": 0.008}, "r2scan_gap_ev": {"mean": 3.221, "standard_error": 0.132}, "hse06_gap_ev": {"mean": 4.601, "standard_error": 0.12}, "each_glass_density_g_per_cm3": [2.728, 2.721, 2.752, 2.716, 2.749, 2.675, 2.714, 2.803, 2.763, 2.723, 2.664, 2.72, 2.768, 2.735, 2.765, 2.709], "neighbours": {"Al": {"O": {"number": 4.303, "distance_angstrom": 1.808}}, "Mg": {"O": {"number": 4.956, "distance_angstrom": 2.113}}, "Si": {"O": {"number": 4.005, "distance_angstrom": 1.632}}, "Ti": {"O": {"number": 5.036, "distance_angstrom": 1.948}}}, "small_cells": {"asked": 6, "relaxed": 6, "with_hse06": 6, "whose_relaxation_ended_early": 0, "with_crystalline_order": 0}, "run_times": ["a learned potential's quench at 7 K/ps in LAMMPS, 4 melts to a run, 4 runs (399 to 402 atoms): 3,214 to 5,172 s each on 4 vCPUs (AMD EPYC, Intel Xeon).", "a learned potential's quench of 6 small cells in LAMMPS (81 atoms): 313 s on 4 vCPUs (AMD EPYC).", "r²SCAN relaxation, 6 runs (78 to 81 atoms): 20 to 57 s each on 16 vCPUs (AMD EPYC, Intel Xeon).", "r²SCAN single point, 6 runs (78 to 81 atoms): 7 to 11 s each on 16 vCPUs (AMD EPYC).", "HSE06 single point, 6 runs (78 to 81 atoms): 13 to 31 s each on 16 vCPUs (AMD EPYC, Intel Xeon)."]}